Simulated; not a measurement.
{"formula": "Ti2NbRh", "space_group": "P4/mmm", "property": "electric field gradients and quadrupole couplings", "method": {"name": "r²SCAN", "program": "dft", "known_error": "In our tests on 74 crystals, 83 quadrupole couplings of various elements lay typically 10% from the measured ones, and within 25% four times in five, though small ones can be far off."}, "notes": ["The gradients are for atoms at rest. Vzz is the tensor's principal value of largest size. A coupling is the size of eQVzz/h, for the isotope's tabulated quadrupole moment Q (Stone, IAEA, INDC(NDS)-0833, 2021)."], "caution": "Some of these results are doubtful; see the notes after them.", "values": {"sites": {"Ti": {"Vzz_1e21_V_per_m2": 0.46, "asymmetry": 0.0, "isotope": "49Ti", "quadrupole_coupling_size_MHz": 2.75, "highest_NQR_line_MHz": 0.588}, "Nb": {"Vzz_1e21_V_per_m2": 6.58, "asymmetry": 0.0, "Vzz_axis": "along c", "isotope": "93Nb", "quadrupole_coupling_size_MHz": 50.9, "highest_NQR_line_MHz": 8.49}, "Rh": {"Vzz_1e21_V_per_m2": -5.79, "asymmetry": 0.0}}}, "structure": {"cell": {"a": 3.112, "c": 6.586}, "sites": [["Ti", "2g", 0, 0, 0.2633], ["Nb", "1c", 0.5, 0.5, 0], ["Rh", "1d", 0.5, 0.5, 0.5]], "relaxed_in": "r²SCAN", "starting_structure": "a calculated one from the Alexandria database"}, "ground_state": {"method": "r²SCAN", "program": "dft", "energy_above_hull_meV_per_atom": 49, "magnetic_order": "none"}, "notes_on_the_results": {"notes": ["By Löwdin's projections, Nb's d orbitals hold 4.56 electrons, and dxy + dx²−y² − (dxz + dyz)/2 − dz² is −0.03, with z along the axis of Vzz. These counts move charge from anions to cations, so they compare only between sites with like neighbours, and to about 0.03 electron. A positive imbalance makes Vzz more positive, but uneven p orbitals, which aren't counted, often outweigh it.", "At Ti and Rh, a coarser mesh of k-points may change the gradient by up to a quarter, or by 0.04 × 10²¹ V/m² where it is small."]}, "run_times": {"this_property": ["r²SCAN single point with electric field gradients (4 atoms, 15,000 k-points): 13 s on 16 vCPUs (AMD EPYC).", "r²SCAN single point with electric field gradients (4 atoms, 6,084 k-points): 16 s on 4 vCPUs (AMD EPYC).", "r²SCAN single point (4 atoms, 3,150 k-points): 15 s on 4 vCPUs (AMD EPYC).", "Together these used 5.5 vCPU-minutes."]}}